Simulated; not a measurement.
{"formula": "K2Sc2SnSe6", "space_group": "C2/m", "property": "band gap", "method": {"name": "HSE06, without phonons or spin–orbit coupling, but for the values that name the coupling", "program": "dft", "known_error": "In our tests on 150 semiconductors to which it gave 1 to 4 eV, HSE06 missed the measured gap by 0.3 eV on average, and was up to about 1 eV too narrow in ionic ones."}, "notes": ["HSE06's band edges were sought on its k-mesh, at points where the ground state's bands lie at or near their edges, and where its own levels pointed to a narrower gap. So a place that symmetry doesn't fix is usually taken from those bands, and is only rough.", "The change that spin–orbit coupling makes to the gap is from HSE06 made self-consistent with it.", "In our tests on 16 gaps under 4 eV, HSE06 with the coupling was 0.2 eV narrower than measured on average, and it can be 1 eV narrower in an ionic crystal.", "Coordinates of k are in the reciprocal axes of the conventional cell."], "structure": {"cell": {"a": 6.756, "b": 11.768, "c": 8.071, "beta": 106.41}, "sites": [["K", "4g", 0, 0.1671, 0], ["Sc", "4h", 0, 0.3315, 0.5], ["Sn", "2c", 0, 0, 0.5], ["Se", "4i", 0.2656, 0, 0.3058], ["Se", "8j", 0.2339, 0.1652, 0.6966]], "relaxed_in": "r²SCAN+rVV10", "starting_structure": "a calculated one from the Alexandria database"}, "values": {"band_gap_eV": 1.43, "gap_type": "indirect", "valence_top_at": "Γ", "conduction_bottom_at": "near k = (0.33, 1, −0.2)", "least_direct_gap_eV": 1.82, "least_direct_gap_at": "Γ", "band_gap_with_spin_orbit_eV": 1.28, "least_direct_gap_with_spin_orbit_eV": 1.67}, "ground_state": {"method": "r²SCAN+rVV10", "program": "dft", "energy_above_hull_meV_per_atom": 18, "band_gap_eV": 0.95, "band_gap_with_spin_orbit_eV": 0.82, "magnetic_order": "none"}, "run_times": {"this_property": ["HSE06 single point with band energies, 2 runs (11 atoms): 10 s (18 k-points, bands at 1 k-point) and 22 s (48 k-points, bands at 6 k-points) on 16 vCPUs (AMD EPYC).", "HSE06+SOC single point with band energies (11 atoms, 18 k-points, bands at 1 k-point): 71 s on 32 vCPUs (Intel Xeon).", "Together these used 46 vCPU-minutes."]}}